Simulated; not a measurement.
{"formula": "YCo2Al", "space_group": "Pmma", "property": "magnetic ground state among collinear orders", "method": {"name": "r²SCAN", "program": "dft", "known_error": "On metals of V to Ni other than oxides and halides in our tests, it told rightly whether a magnet has a net moment or is an antiferromagnet in 82 of 96, made strong magnets' net moments 14% too large on average, and gave moments to 13 of 22 that have no magnetic order. Its competing phases and elements may have used any of our builds. Put on one zero, their energies agreed within 0.13 meV per atom in nine of ten, but about one magnetic run in fifty ended in another state."}, "notes": ["The moments are spins alone, and a site's is that within a sphere whose radius is about 0.4 of its atom's shortest bond.", "A label such as Co1 counts that element's sites, in the structure's order.", "Moments that are too large can reverse the polarisation's sign, as they do in iron.", "r²SCAN puts the magnetic metals Cr, Fe and Co too low in energy beside many of their compounds, so one that has been made can seem unstable, most of all where that element is among its competing phases.", "In our tests r²SCAN made most magnetic metals' net moments too large, a few by over half. A weak moment can be several times too large, and even a large one may not be real."], "caution": "Some of these results are doubtful; see the notes after them.", "values": {"magnetic_order": "ferromagnetic", "kind_of_order_is_decided_in_this_method": false, "net_moment_μB_per_formula_unit": 3.25, "magnetisation_T": 0.56, "site_moments_μB": {"Y": -0.05, "Co1": 1.89, "Co2": 1.67}, "spin_polarisation_at_fermi_level_percent": -30, "list_of_orders": [{"order": "parallel spins", "energy_meV_per_magnetic_atom": 0}, {"order": "spins opposed in none of the Co1–Co2 pairs at 2.43 Å, none of the Co2–Co2 pairs at 2.80 Å and all at 6.07 Å", "energy_meV_per_magnetic_atom": 1.3}, {"order": "spins opposed in 1/4 of the Co1–Co2 pairs at 2.43 Å, half of the Co2–Co2 pairs at 2.80 Å and half at 6.07 Å", "energy_meV_per_magnetic_atom": 112}, {"order": "spins opposed in all of the Co1–Co2 pairs at 2.43 Å, none of the Co2–Co2 pairs at 2.80 Å and none at 6.07 Å (1.2 μB on Co)", "energy_meV_per_magnetic_atom": 263}]}, "structure": {"cell": {"a": 4.895, "b": 3.965, "c": 6.904}, "sites": [["Y", "2e", 0.25, 0, 0.3111], ["Co", "2b", 0, 0.5, 0], ["Co", "2e", 0.25, 0, 0.9019], ["Al", "2f", 0.25, 0.5, 0.6665]], "relaxed_in": "r²SCAN", "starting_structure": "a calculated one from the Alexandria database"}, "ground_state": {"method": "r²SCAN", "program": "dft", "energy_above_hull_meV_per_atom": 32}, "notes_on_the_results": {"notes": ["By their coarse meshes of k-points, the list's energies can be several meV off.", "The polarisation is averaged over about 0.1 eV, and is negative since it favours the minority spin.", "The magnetic order is undecided, since the lowest states are too close to rank with confidence. One of them has opposed spins and no net moment, and the values are for another.", "This is the lowest state found from 20 collinear starts. The list's distances and energies, per Co, are from rougher runs with fewer k-points, on the structure relaxed from parallel spins. With the two compared states relaxed and with the full k-points, the best other state lies 1.5 meV per Co higher. The list leaves out further states, from +132 up."]}}